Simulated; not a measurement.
{"material": "amorphous Si₅₃B₄₇ oxynitride with 46% N", "family": "silicate glasses and oxynitrides", "design": {"base": "Si", "second": "B", "second_percent": 47, "third": null, "third_percent": 0, "fourth": null, "fourth_percent": 0, "nitrogen": 46}, "nominal_atomic_percent": {"B": 19.3, "N": 27.11, "O": 31.82, "Si": 21.77}, "method": "One cell of this glass, which learned potentials quenched from the melt and DFT then relaxed. One cell's values scatter about the glass's. Springs kept the hot anions from pairing. So fast a quench leaves more disorder than a real glass has, and the composition may really crystallise or unmix. VASP then calculated the cells in r²SCAN+rVV10 at one k-point, without spin. A cell counts as relaxed if no force is over 0.15 eV/Å. A learned potential proposes how the ions follow a strain or a field, and directions in which it slides are pinned. That can leave one cell's modulus a fifth too high. The moduli are Voigt's averages, an upper bound. Neighbours are counted within 1.32 times the cation's usual distance to its three nearest anions, and their means are over the cations. The mean bond length averages each kind of bond's median. The formation energy is from the elements' crystals and molecules, whose runs had their own cutoff and k-meshes, with no correction. The electrons' responses are plain r²SCAN's. The spectrum is of independent electrons on a finer mesh, with the empty bands raised by HSE06's shift. Tauc's line is fitted where α is 30,000 to 200,000 per cm, and no gap is given where it ends well below the cells' lowest transitions. The index is at 633 nm, from ε∞ in a finite field, with that spectrum's dispersion.", "check_against_measurements": {"summary": "Against measurements on dense films and bulk glasses of oxides and oxynitrides, this method's mean error, and its root-mean-square error in a change, were: density 1% low and 5% (45 cases); Young's modulus 18% low and 21% (29 cases); index 1% high and 3% (34 cases); dielectric constant κ 3% low and 37% (76 cases); Tauc gap 13% low and 23% (31 cases, and 1 with no value). Over amorphous materials of all sorts, they were 1% high and 2% for 50 bond lengths, and 1% high and 13% for 53 coordination numbers. No formation energy or thermal conductivity was compared.", "properties": {"density": {"bar": "met", "least_change_taken_as_resolved": "12%"}, "Young's modulus": {"bar": "missed, with an error in a change of 21% (23% among films), against a bar of 11% and 64% for predicting no change", "least_change_taken_as_resolved": "26%"}, "refractive index": {"bar": "missed, with an error in a change of 4.1% among films, against a bar of 3.5% and 19% for predicting no change", "least_change_taken_as_resolved": "7%"}, "dielectric constant κ": {"bar": "missed, with an error in a change of 37% (45% among films), against a bar of 15% and 90% for predicting no change", "least_change_taken_as_resolved": "57%"}, "Tauc gap": {"bar": "missed, with an error in a change of 23%, against a bar of 9% and 39% for predicting no change", "least_change_taken_as_resolved": "26%"}, "mean bond length": {"bar": "missed, with an error in a change of 2.7% among films, against a bar of 2% and 22% for predicting no change", "least_change_taken_as_resolved": "4%"}, "mean coordination number": {"bar": "missed, with an error in a change of 13% (15% among films), against a bar of 10% and 69% for predicting no change", "least_change_taken_as_resolved": "17%"}}}, "caution": "Some of these results are doubtful; see the notes after them.", "atoms_in_the_cell": {"B": 20, "N": 28, "O": 32, "Si": 22}, "density_g_per_cm3": 2.295, "youngs_modulus_gpa": 93.028, "mean_coordination": 3.548, "mean_bond_length_angstrom": 1.575, "formation_energy_ev_per_atom": -1.825, "static_dielectric_constant": 5.125, "refractive_index": 1.686, "tauc_gap_ev": 4.923, "bulk_modulus_gpa": 61.497, "shear_modulus_gpa": 37.274, "electronic_dielectric_constant": 2.785, "hse06_gap_between_levels_at_gamma_ev": 4.704, "failures": [], "structure_from_the_learned_potential": {"cubic_cell_side_angstrom": 10.791, "positions_angstrom": {"B": [[8.911, 5.811, 7.116], [9.866, 5.337, 10.757], [8.871, 5.889, 4.658], [6.996, 6.398, 3.142], [4.216, 3.221, 7.441], [1.738, 7.315, 2.248], [2.888, 7.825, 8.724], [5.265, 9.631, 3.105], [2.944, 8.897, 3.576], [5.222, 1.95, 2.714], [9.537, 2.962, 4.862], [5.181, 6.495, 4.993], [4.989, 9.1, 0.801], [1.109, 6.963, 10.502], [4.426, 7.086, 7.411], [5.184, 7.209, 9.853], [7.371, 9.079, 1.854], [2.811, 2.545, 2.744], [0.853, 9.816, 3.106], [8.178, 4.2, 3.147]], "N": [[3.013, 3.589, 3.692], [8.668, 2.381, 10.138], [5.961, 9.287, 1.89], [8.271, 6.309, 5.917], [6.527, 6.69, 9.794], [1.543, 7.29, 9.164], [4.31, 5.485, 4.519], [0.995, 10.68, 4.326], [6.455, 3.921, 10.073], [10.354, 5.991, 7.347], [8.283, 3.359, 4.34], [4.311, 3.309, 6.193], [0.099, 10.673, 2.206], [7.973, 8.455, 0.546], [8.198, 5.654, 3.391], [5.423, 6.985, 6.402], [10.509, 6.526, 10.353], [7.743, 9.052, 5.954], [8.387, 5.311, 0.044], [4.123, 10.136, 0.449], [9.393, 8.283, 8.568], [6.534, 1.755, 8.246], [6.302, 7.049, 4.236], [7.828, 3.338, 2.049], [1.654, 8.632, 2.908], [5.646, 2.794, 3.797], [3.921, 1.849, 2.091], [4.246, 7.076, 8.818]], "O": [[9.612, 10.323, 10.623], [10.526, 4.153, 0.193], [8.064, 10.244, 8.675], [4.217, 3.147, 8.743], [8.119, 5.189, 8.048], [0.351, 1.572, 0.111], [0.81, 7.679, 5.736], [10.11, 10.041, 6.523], [8.081, 9.274, 3.03], [4.86, 7.878, 0.207], [2.045, 6.215, 3.003], [5.84, 9.889, 4.299], [1.945, 9.802, 6.617], [6.326, 1.194, 2.368], [1.322, 9.848, 10.712], [5.366, 1.727, 10.697], [3.887, 9.645, 3.0], [10.215, 5.69, 4.631], [1.759, 5.284, 5.493], [3.25, 8.313, 4.773], [1.549, 2.084, 2.473], [9.239, 1.412, 7.695], [1.726, 7.15, 0.896], [2.879, 1.049, 10.188], [9.978, 3.343, 6.126], [10.356, 2.167, 4.11], [0.842, 1.37, 6.649], [7.871, 0.78, 4.385], [3.076, 9.218, 8.904], [3.041, 7.47, 7.112], [6.581, 6.497, 1.835], [0.171, 3.038, 8.659]], "Si": [[2.667, 5.209, 4.112], [4.508, 3.722, 4.611], [5.653, 2.571, 9.357], [7.266, 2.145, 3.492], [2.24, 8.355, 6.014], [0.419, 6.097, 5.841], [8.845, 9.411, 7.292], [0.504, 1.187, 3.292], [10.499, 2.332, 7.279], [0.183, 0.021, 0.526], [7.399, 6.827, 0.479], [8.731, 9.194, 9.932], [6.991, 7.457, 5.775], [0.733, 10.687, 6.006], [10.658, 7.052, 8.69], [7.461, 10.01, 4.425], [8.023, 1.425, 8.754], [2.808, 10.182, 10.146], [10.359, 2.75, 10.157], [7.251, 5.229, 9.387], [4.073, 1.064, 0.563], [7.765, 3.525, 0.377]]}}, "structure_relaxed_by_dft": {"cubic_cell_side_angstrom": 10.795, "positions_angstrom": {"B": [[8.917, 5.805, 7.109], [9.861, 5.337, 10.765], [8.868, 5.896, 4.657], [6.99, 6.403, 3.135], [4.202, 3.209, 7.435], [1.736, 7.329, 2.25], [2.882, 7.819, 8.734], [5.272, 9.649, 3.106], [2.95, 8.902, 3.58], [5.233, 1.951, 2.714], [9.544, 2.976, 4.864], [5.185, 6.512, 4.988], [5.002, 9.104, 0.805], [1.102, 6.964, 10.504], [4.425, 7.089, 7.417], [5.189, 7.213, 9.845], [7.378, 9.077, 1.862], [2.819, 2.543, 2.751], [0.853, 9.829, 3.105], [8.187, 4.217, 3.139]], "N": [[3.03, 3.598, 3.682], [8.666, 2.384, 10.145], [5.97, 9.289, 1.893], [8.263, 6.299, 5.917], [6.534, 6.697, 9.782], [1.54, 7.291, 9.16], [4.327, 5.486, 4.518], [0.986, 10.693, 4.336], [6.452, 3.92, 10.064], [10.361, 5.989, 7.341], [8.296, 3.367, 4.325], [4.293, 3.278, 6.181], [0.093, 10.69, 2.207], [7.972, 8.445, 0.551], [8.195, 5.667, 3.388], [5.42, 7.003, 6.405], [10.503, 6.522, 10.351], [7.754, 9.056, 5.959], [8.381, 5.307, 0.048], [4.127, 10.139, 0.456], [9.387, 8.281, 8.57], [6.522, 1.737, 8.26], [6.306, 7.065, 4.233], [7.824, 3.344, 2.045], [1.658, 8.648, 2.91], [5.659, 2.792, 3.803], [3.928, 1.853, 2.095], [4.241, 7.058, 8.822]], "O": [[9.614, 10.325, 10.625], [10.521, 4.154, 0.212], [8.076, 10.259, 8.683], [4.217, 3.154, 8.738], [8.133, 5.188, 8.056], [0.351, 1.57, 0.104], [0.816, 7.673, 5.727], [10.128, 10.047, 6.545], [8.088, 9.267, 3.044], [4.875, 7.886, 0.197], [2.054, 6.232, 3.014], [5.851, 9.91, 4.301], [1.953, 9.795, 6.62], [6.343, 1.196, 2.364], [1.321, 9.851, 10.716], [5.361, 1.742, 10.715], [3.891, 9.653, 3.003], [10.215, 5.682, 4.632], [1.769, 5.273, 5.494], [3.259, 8.305, 4.771], [1.555, 2.083, 2.479], [9.232, 1.42, 7.696], [1.708, 7.152, 0.9], [2.882, 1.046, 10.189], [9.982, 3.353, 6.136], [10.376, 2.195, 4.115], [0.844, 1.373, 6.672], [7.892, 0.786, 4.381], [3.078, 9.217, 8.911], [3.043, 7.474, 7.112], [6.556, 6.475, 1.828], [0.158, 3.047, 8.672]], "Si": [[2.68, 5.215, 4.111], [4.52, 3.72, 4.613], [5.646, 2.569, 9.364], [7.278, 2.153, 3.488], [2.247, 8.35, 6.01], [0.427, 6.088, 5.839], [8.852, 9.415, 7.296], [0.498, 1.193, 3.298], [10.498, 2.341, 7.289], [0.181, 0.022, 0.529], [7.383, 6.821, 0.482], [8.734, 9.19, 9.942], [6.991, 7.456, 5.779], [0.747, 10.693, 6.018], [10.661, 7.044, 8.686], [7.474, 10.018, 4.435], [8.018, 1.42, 8.762], [2.812, 10.179, 10.155], [10.357, 2.754, 10.174], [7.252, 5.23, 9.384], [4.071, 1.061, 0.571], [7.754, 3.524, 0.371]]}}, "notes_on_the_results": {"known_limit": "Over the 6 cells of amorphous Si₅₃B₄₇ oxynitride with 46% N, 9 of the 116 B atoms have only two neighbours. The learned potential's fast quench often leaves such atoms, so boron's coordination here, and the properties that depend on it, needn't be a real glass's."}, "run_times": ["melt and quench on the learned potential PET-MAD-S 1.6 (with VASP's single points, to correct its pressure), 6 runs (100 to 102 atoms): 6,771 to 7,018 s each on 4 vCPUs (AMD EPYC).", "r²SCAN+rVV10 relaxation in VASP, 6 runs (100 to 102 atoms): 207 to 466 s each on 16 vCPUs (AMD EPYC, Intel Xeon).", "r²SCAN response to a field in VASP, 4 runs (100 to 102 atoms): 981 to 1,314 s each on 16 vCPUs (AMD EPYC, Intel Xeon).", "r²SCAN+rVV10 force constants in VASP, 4 runs (100 to 102 atoms): 503 to 792 s each on 16 vCPUs (AMD EPYC).", "r²SCAN+rVV10 elastic constants in VASP, 6 runs (100 to 102 atoms): 505 to 975 s each on 16 vCPUs (AMD EPYC, Intel Xeon).", "HSE06 levels in VASP, 4 runs (100 to 102 atoms): 76 to 146 s each on 16 vCPUs (AMD EPYC, Intel Xeon).", "r²SCAN optical spectrum in VASP, 4 runs (100 to 102 atoms): 328 to 663 s each on 16 vCPUs (AMD EPYC, Intel Xeon)."]}